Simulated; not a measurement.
{"formula": "Rh3Sn2S2", "space_group": "R-3m", "property": "phonon-limited electrical resistivity", "method": {"name": "An attempt at harmonic phonons and their coupling to the electrons by linear response in r²SCAN, without spin–orbit coupling", "program": "dft", "known_error": "In our tests, several metals that have been made had an imaginary phonon in PBEsol, and of the 48 that didn't, three had one in r²SCAN."}, "notes": ["The run wasn't on the structure given, but on the one to which it relaxes again in r²SCAN without moments."], "caution": "The crystal's structure or ground state is in some doubt; see the notes after the results.", "structure": {"cell": {"a": 5.692, "c": 13.306}, "sites": [["Rh", "9d", 0.5, 0, 0.5], ["Sn", "3a", 0, 0, 0], ["Sn", "3b", 0, 0, 0.5], ["S", "6c", 0, 0, 0.2877]], "relaxed_in": "r²SCAN", "starting_structure": "a calculated one from the Materials Project"}, "values": {"resistivity_300K_microohm_cm": null}, "ground_state": {"method": "r²SCAN", "program": "dft", "energy_above_hull_meV_per_atom": 15, "magnetic_order": "ferromagnetic", "kind_of_order_is_decided_in_this_method": false}, "notes_on_the_results": {"notes": ["No value is given. The ground state has moments, which a run in PBEsol didn't keep, and this calculation is of the crystal without them.", "In r²SCAN it has an imaginary harmonic phonon, of 4.4i meV at q = (0, 0, 1.5) in the reciprocal axes of the cell that is given. The crystal may distort, or be held by its atoms' own motion, or the functional may be wrong. A mode this small can also come from too few k-points. In that phonon, Rh has 100% of the atoms' mean square displacement. That displacement is 100% in the plane of a and b. Of the mean square motion between Rh and its nearest neighbours (S), nearly all is across the bonds.", "The remaining notes are on the crystal's structure and ground state.", "The magnetic order is undecided, since the lowest states are too close to rank with confidence. DFT often gives a metal weak moments that the real one lacks, so this one's may not be real."]}, "run_times": {"this_property": ["r²SCAN single point, 2 runs (7 atoms): 3 s (4×4×4 k-mesh) and 7 s (9×9×9 k-mesh) on 4 vCPUs (AMD EPYC).", "r²SCAN relaxation (7 atoms, 7×7×7 k-mesh, 4 steps): 8 s on 4 vCPUs (AMD EPYC).", "r²SCAN DFPT electron–phonon coupling with its ground state, Boltzmann resistivity and Eliashberg equations, stopped early after an imaginary phonon (7 atoms, 6×6×6 k-mesh, 2×2×2 q-mesh): 1.8 min on 16 vCPUs (AMD EPYC).", "Together these used 30 vCPU-minutes."]}}